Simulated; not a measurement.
{"formula": "C12H15N3O", "space_group": "P-1", "property": "electric field gradients and quadrupole couplings", "method": {"name": "r²SCAN+rVV10", "program": "dft", "known_error": "In our tests on 74 crystals, 83 quadrupole couplings of various elements lay typically 10% from the measured ones, and within 25% four times in five, though small ones can be far off."}, "notes": ["The gradients are for atoms at rest. Vzz is the tensor's principal value of largest size. A coupling is the size of eQVzz/h, for the isotope's tabulated quadrupole moment Q (Stone, IAEA, INDC(NDS)-0833, 2021). A site's number counts its element's sites in the structure's order.", "Our tests had no ²H, and no ¹⁴N in a molecule. Where water or a CH₃, NH₃ or NH₄ group turns, a measured coupling is an average, and can be far smaller.", "The remaining notes are on the crystal's structure and ground state.", "In a crystal of molecules, the gap in r²SCAN+rVV10 was typically 35 to 45% narrower than by G₀W₀ in our tests."], "caution": "Some of these results are doubtful; see the notes after them.", "values": {"sites": {"C1": {"Vzz_1e21_V_per_m2": 2.57, "asymmetry": 0.28}, "C2": {"Vzz_1e21_V_per_m2": 2.8, "asymmetry": 0.13}, "C3": {"Vzz_1e21_V_per_m2": 2.87, "asymmetry": 0.47}, "C4": {"Vzz_1e21_V_per_m2": 2.34, "asymmetry": 0.53}, "C5": {"Vzz_1e21_V_per_m2": 0.98, "asymmetry": 0.46}, "C6": {"Vzz_1e21_V_per_m2": 2.64, "asymmetry": 0.39}, "C7": {"Vzz_1e21_V_per_m2": 2.85, "asymmetry": 0.36}, "C8": {"Vzz_1e21_V_per_m2": 0.59, "asymmetry": 0.51}, "C9": {"Vzz_1e21_V_per_m2": 2.77, "asymmetry": 0.12}, "C10": {"Vzz_1e21_V_per_m2": 2.69, "asymmetry": 0.44}, "C11": {"Vzz_1e21_V_per_m2": 2.62, "asymmetry": 0.23}, "C12": {"Vzz_1e21_V_per_m2": 0.86, "asymmetry": 0.68}, "H1": {"Vzz_1e21_V_per_m2": 2.63, "asymmetry": 0.03, "isotope": "2H", "quadrupole_coupling_size_MHz": 0.182, "highest_NQR_line_MHz": 0.138}, "H2": {"Vzz_1e21_V_per_m2": 2.78, "asymmetry": 0.03, "isotope": "2H", "quadrupole_coupling_size_MHz": 0.192, "highest_NQR_line_MHz": 0.146}, "H3": {"Vzz_1e21_V_per_m2": 2.89, "asymmetry": 0.06, "isotope": "2H", "quadrupole_coupling_size_MHz": 0.2, "highest_NQR_line_MHz": 0.153}, "H4": {"Vzz_1e21_V_per_m2": 2.77, "asymmetry": 0.03, "isotope": "2H", "quadrupole_coupling_size_MHz": 0.191, "highest_NQR_line_MHz": 0.145}, "H5": {"Vzz_1e21_V_per_m2": 2.85, "asymmetry": 0.06, "isotope": "2H", "quadrupole_coupling_size_MHz": 0.197, "highest_NQR_line_MHz": 0.151}, "H6": {"Vzz_1e21_V_per_m2": 2.65, "asymmetry": 0.05, "isotope": "2H", "quadrupole_coupling_size_MHz": 0.183, "highest_NQR_line_MHz": 0.139}, "H7": {"Vzz_1e21_V_per_m2": 2.94, "asymmetry": 0.2, "isotope": "2H", "quadrupole_coupling_size_MHz": 0.203, "highest_NQR_line_MHz": 0.162}, "H8": {"Vzz_1e21_V_per_m2": 2.79, "asymmetry": 0.02, "isotope": "2H", "quadrupole_coupling_size_MHz": 0.193, "highest_NQR_line_MHz": 0.146}, "H9": {"Vzz_1e21_V_per_m2": 2.82, "asymmetry": 0.04, "isotope": "2H", "quadrupole_coupling_size_MHz": 0.195, "highest_NQR_line_MHz": 0.148}, "H10": {"Vzz_1e21_V_per_m2": 2.9, "asymmetry": 0.03, "isotope": "2H", "quadrupole_coupling_size_MHz": 0.2, "highest_NQR_line_MHz": 0.152}, "H11": {"Vzz_1e21_V_per_m2": 3.72, "asymmetry": 0.16, "isotope": "2H", "quadrupole_coupling_size_MHz": 0.257, "highest_NQR_line_MHz": 0.203}, "H12": {"Vzz_1e21_V_per_m2": 2.84, "asymmetry": 0.07, "isotope": "2H", "quadrupole_coupling_size_MHz": 0.196, "highest_NQR_line_MHz": 0.151}, "H13": {"Vzz_1e21_V_per_m2": 2.87, "asymmetry": 0.06, "isotope": "2H", "quadrupole_coupling_size_MHz": 0.199, "highest_NQR_line_MHz": 0.152}, "H14": {"Vzz_1e21_V_per_m2": 2.75, "asymmetry": 0.02, "isotope": "2H", "quadrupole_coupling_size_MHz": 0.19, "highest_NQR_line_MHz": 0.144}, "H15": {"Vzz_1e21_V_per_m2": 2.76, "asymmetry": 0.03, "isotope": "2H", "quadrupole_coupling_size_MHz": 0.191, "highest_NQR_line_MHz": 0.145}, "O": {"Vzz_1e21_V_per_m2": -12.3, "asymmetry": 0.87, "isotope": "17O", "quadrupole_coupling_size_MHz": 7.63, "highest_NQR_line_MHz": 2.06}, "N1": {"Vzz_1e21_V_per_m2": -11.5, "asymmetry": 0.37, "Vzz_axis": "at 83° to its shortest bond (to C)", "isotope": "14N", "quadrupole_coupling_size_MHz": 5.66, "highest_NQR_line_MHz": 4.77}, "N2": {"Vzz_1e21_V_per_m2": -7.83, "asymmetry": 0.35, "Vzz_axis": "at 88° to the line to its nearest atom, an H", "isotope": "14N", "quadrupole_coupling_size_MHz": 3.87, "highest_NQR_line_MHz": 3.24}, "N3": {"Vzz_1e21_V_per_m2": -9.67, "asymmetry": 0.53, "Vzz_axis": "at 35° to its shortest bond (to C)", "isotope": "14N", "quadrupole_coupling_size_MHz": 4.78, "highest_NQR_line_MHz": 4.22}}}, "structure": {"cell": {"a": 5.931, "b": 6.56, "c": 14.028, "alpha": 96.96, "beta": 90.91, "gamma": 100.57}, "sites": [["C", "2i", -0.0138, 0.2232, 0.1229], ["C", "2i", 0.0561, 0.8658, 0.7927], ["C", "2i", 0.0508, 0.9129, 0.3318], ["C", "2i", 0.0761, 0.7967, 0.5652], ["C", "2i", 0.0785, 0.3141, 0.6921], ["C", "2i", 0.0967, 0.0209, 0.2427], ["C", "2i", 0.1826, 0.2043, 0.0716], ["C", "2i", 0.2262, 0.3049, 0.9815], ["C", "2i", 0.2928, 0.0007, 0.1919], ["C", "2i", 0.3214, 0.2922, 0.6721], ["C", "2i", 0.3356, 0.0923, 0.108], ["C", "2i", 0.5214, 0.4589, 0.7023], ["H", "2i", 0.0255, 0.4181, 0.6439], ["H", "2i", 0.0563, 0.3811, 0.7656], ["H", "2i", 0.1357, 0.6902, 0.9037], ["H", "2i", 0.0733, 0.2684, 0.9335], ["H", "2i", 0.2094, 0.8459, 0.7541], ["H", "2i", 0.2115, 0.9236, 0.3726], ["H", "2i", 0.224, 0.5694, 0.4956], ["H", "2i", 0.2708, 0.4752, 0.9982], ["H", "2i", 0.367, 0.2522, 0.9424], ["H", "2i", 0.3205, 0.5817, 0.3253], ["H", "2i", 0.4143, 0.8089, 0.5313], ["H", "2i", 0.4152, 0.9156, 0.2193], ["H", "2i", 0.4924, 0.0785, 0.071], ["H", "2i", 0.5, 0.6047, 0.6761], ["H", "2i", 0.4618, 0.5087, 0.2191], ["O", "2i", 0.1234, 0.305, 0.4388], ["N", "2i", 0.1165, 0.9997, 0.6076], ["N", "2i", 0.2571, 0.7185, 0.5305], ["N", "2i", 0.3364, 0.1167, 0.6231]], "relaxed_in": "r²SCAN+rVV10", "starting_structure": "a measured one from the Crystallography Open Database"}, "ground_state": {"method": "r²SCAN+rVV10", "program": "dft", "energy_above_hull_meV_per_atom": 154, "magnetic_order": "none"}, "notes_on_the_results": {"notes": ["By Löwdin's projections, N1's p orbital along the axis of Vzz holds 1.62 electrons, and the two across it 1.11 each on average; N2's p orbital along the axis of Vzz holds 1.69 electrons, and the two across it 1.29 each on average; N3's p orbital along the axis of Vzz holds 1.56 electrons, and the two across it 1.11 each on average. These counts move charge from anions to cations, so they compare only between sites with like neighbours, and to about 0.03 electron. In our tests such counts followed large changes of a gradient, but not always those of about 10%.", "Where the asymmetry is near 1, Vzz's sign and axis say little.", "The remaining notes are on the crystal's structure and ground state.", "Its volume ends 8% smaller than in the measured structure from which it began. The calculation leaves out thermal and zero-point expansion."]}, "run_times": {"this_property": ["r²SCAN+rVV10 single point with electric field gradients (62 atoms, 80 k-points): 20 s on 16 vCPUs (AMD EPYC).", "r²SCAN+rVV10 single point (62 atoms, 80 k-points): 44 s on 16 vCPUs (AMD EPYC).", "Together these used 17 vCPU-minutes."]}}